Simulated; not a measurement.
{"formula": "NaU3O5S3", "space_group": "P-62m", "property": "electric field gradients and quadrupole couplings", "method": {"name": "r²SCAN", "program": "dft", "known_error": "In our tests on 74 crystals, none a known magnet or with a U, 83 quadrupole couplings lay typically 10% from the measured ones, but small ones can be far off, and in four salts with nearly degenerate d orbitals Fe's Mössbauer splittings were mostly 1.6 to 3 times too large."}, "notes": ["The gradients are for atoms at rest. Vzz is the tensor's principal value of largest size. A coupling is the size of eQVzz/h, for the isotope's tabulated quadrupole moment Q (Stone, IAEA, INDC(NDS)-0833, 2021). A site's number counts its element's sites in the structure's order.", "Spin–orbit coupling is left out, which can move the gradients at and beside U. In our tests it moved some heavy elements' by next to nothing, and Bi's in Bi₂Se₃ by over half.", "The gradients are those of the magnetic state, whose order, uneven filling of the orbitals or slight distortion can give a site a gradient or an asymmetry that the structure's symmetry forbids. Where it makes a site's atoms differ, the largest is given. An NQR line leaves out the hyperfine field of that order, which would split it.", "The remaining notes are on the crystal's structure and ground state.", "A partly filled 5f shell has several states in r²SCAN, and a calculation can end in one that is up to 0.1 eV per atom above the lowest, with another gap and another ranking of the magnetic orders.", "The ground state's moments on uranium are the spins alone, without the orbital moments that spin–orbit coupling brings. The real moments on uranium, and their order, may be quite different, or they may vanish.", "r²SCAN puts the filled 5f levels of uranium too high and the empty ones too low, so the real gap may be much wider than r²SCAN's, as it was by 1.5 to 2 eV in our tests of three dioxides.", "The ground state's two gaps alone don't show whether spin–orbit coupling has inverted the bands.", "With spin–orbit coupling a gap in r²SCAN is usually too narrow, unless the bands are inverted, so it needn't be nearer the real one than the gap without.", "r²SCAN can choose the wrong magnetic order, or give one to a crystal that really has none."], "values": {"sites": {"Na": {"Vzz_1e21_V_per_m2": -0.78, "asymmetry": 0.0, "Vzz_axis": "along c", "isotope": "23Na", "quadrupole_coupling_size_MHz": 1.97, "highest_NQR_line_MHz": 0.985}, "U": {"Vzz_1e21_V_per_m2": null}, "O1": {"Vzz_1e21_V_per_m2": -3.36, "asymmetry": 0.02, "isotope": "17O", "quadrupole_coupling_size_MHz": 2.08, "highest_NQR_line_MHz": 0.624}, "O2": {"Vzz_1e21_V_per_m2": 2.34, "asymmetry": 0.77, "isotope": "17O", "quadrupole_coupling_size_MHz": 1.45, "highest_NQR_line_MHz": 0.399}, "S": {"Vzz_1e21_V_per_m2": -3.56, "asymmetry": 0.79, "isotope": "33S", "quadrupole_coupling_size_MHz": 5.97, "highest_NQR_line_MHz": 3.28}}}, "structure": {"cell": {"a": 7.667, "c": 4.15}, "sites": [["Na", "1a", 0, 0, 0], ["U", "3g", 0.4234, 0, 0.5], ["O", "2d", "1/3", "2/3", 0.5], ["O", "3f", 0.4122, 0, 0], ["S", "3g", 0.7619, 0, 0.5]], "relaxed_in": "r²SCAN", "starting_structure": "a calculated one, made by putting other elements into a structure from the Materials Project or the Crystallography Open Database and relaxing it with the learned potential PET-OMat"}, "ground_state": {"method": "r²SCAN", "program": "dft", "energy_above_hull_meV_per_atom": 11, "magnetic_order": "antiferromagnetic"}, "notes_on_the_results": {"notes": ["In 10²¹ V/m², Vzz comes out as +31.0 (asymmetry 0.67) at U. That isn't given as a value, since the f shell may be partly filled, and this calculation can't be relied on for which of its orbitals are filled."]}, "run_times": {"this_property": ["r²SCAN single point with electric field gradients (24 atoms, 5×5×5 k-mesh, spin-polarised): 73 s on 16 vCPUs (Intel Xeon)."]}}